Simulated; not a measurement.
{"formula": "YbCrF5", "space_group": "C2/c", "property": "relaxed structure and formation energy", "method": {"name": "r²SCAN+U (U = 1 eV on Cr)", "program": "dft", "known_error": "On oxides and halides with a U in our tests, it missed measured formation enthalpies by 0.03 eV per atom and volumes by 1% on average."}, "notes": ["The hull is built from a list of measured and predicted phases of these elements, in the same method. Most of those were relaxed by a learned potential and then loosely by DFT, which in a few left the potential's cell as it was.", "The energies of the metals with a U, and of O₂, F₂ and Cl₂, each have a shift that is fitted to measured formation enthalpies.", "In our tests on fluorides of Cr and Co, the method favoured the metal's higher valence by about 0.2 eV per metal atom, which bears on the energy above the hull.", "A label such as F1 counts that element's sites, in the structure's order.", "The formation energy is relative to fcc Yb, Cr's fitted energy and F₂'s fitted energy.", "r²SCAN binds trivalent Yb too weakly, by about 0.6 eV for each Yb atom beyond its usual error, and divalent YbCl₂ by 0.4, in our tests against measurement. It also puts Yb's filled 4f levels too high, which narrows the gap of a compound of divalent Yb or closes it.", "r²SCAN+U can choose the wrong magnetic order, or give one to a crystal that really has none."], "caution": "Some of these results are doubtful; see the notes after them.", "structure": {"cell": {"a": 9.045, "b": 6.463, "c": 7.75, "beta": 115.32}, "sites": [["Yb", "4e", 0, 0.4507, 0.25], ["Cr", "4a", 0, 0, 0], ["F", "4e", 0, 0.0913, 0.25], ["F", "8f", 0.0116, 0.3037, 0.969], ["F", "8f", 0.234, 0.0226, 0.6201]], "relaxed_in": "r²SCAN+U (U = 1 eV on Cr)", "before_relaxation": {"source": "a guess, made by putting other elements into another crystal's structure, and relaxing or resizing it with learned potentials", "space_group": "C2/c", "cell": {"a": 9.019, "b": 6.498, "c": 7.672, "beta": 115.24}, "sites": [["Yb", "4e", 0, 0.4503, 0.25], ["Cr", "4a", 0, 0, 0], ["F", "4e", 0, 0.0946, 0.25], ["F", "8f", 0.0093, 0.3021, 0.9671], ["F", "8f", 0.2343, 0.0192, 0.6216]]}}, "values": {"formation_energy_eV_per_atom": -3.554, "energy_above_hull_meV_per_atom": 0, "band_gap_eV": 0.0, "states_at_fermi_level_per_eV_per_atom": 0.82, "unenhanced_sommerfeld_coefficient_mJ_per_K2_per_mol_of_atoms": 1.92, "density_g_per_cm3": 5.19, "volume_Å3_per_atom": 14.63, "magnetic_order": "antiferromagnetic", "kind_of_order_is_decided_in_this_method": true, "net_moment_μB_per_formula_unit": 0.0, "dimensions_of_bonding": 3, "is_polar": false, "nearest_neighbours_Å": {"Cr–F": 1.92, "Yb–F": 2.18}, "neighbours": {"Yb": "7 F at 2.18 to 2.42 Å [distorted YbF₇ pentagonal bipyramid]", "Cr": "6 F (2 at 1.92, 2 at 1.99 and 2 at 2.03 Å) [CrF₆ octahedron, angles 81 to 99°]", "F1": "2 Cr at 2.03 Å (146° apart) and 1 Yb at 2.32 Å", "F2": "1 Cr at 1.99 Å and 2 Yb at 2.29 and 2.42 Å", "F3": "1 Cr at 1.92 Å and 1 Yb at 2.18 Å"}, "shortest_distances_of_other_pairs_Å": {"Yb–Cr": 3.5, "Cr–Cr": 3.88, "Yb–Yb": 3.93}, "lowest_mixture_of_other_formulas": [{"formula": "YbF3", "space_group": "Pnma", "share_of_atoms": 0.571, "formation_energy_eV_per_atom": -4.139, "structure_is_from": "the Materials Project"}, {"formula": "CrF3", "space_group": "R-3c", "share_of_atoms": 0.381, "formation_energy_eV_per_atom": -3.044, "structure_is_from": "the Materials Project"}, {"formula": "Cr", "share_of_atoms": 0.048}], "energy_above_that_mixture_meV_per_atom": -29}, "notes_on_the_results": {"notes": ["DFT reaches this structure both by itself and after a learned potential has taken the relaxation's first steps. No distortion of lower symmetry was looked for, except any that an order of spins or orbitals brings, so the crystal may be unstable against one.", "The states at the Fermi level are averaged over about 0.1 eV. Its bands overlap so little that this average may be what gives it most of them, so they and the Sommerfeld coefficient are only rough.", "Through its 7 F, Yb shares edges with 2 Yb and 2 Cr, and corners with 4 Cr. Through its 6 F, Cr shares edges with 2 Yb, and corners with 4 Yb and 2 Cr (Cr–F–Cr 146°).", "Another structure of this formula, one built by analogy with a form of CaCrF₅, in space group P2_1/c, lies 3 meV per atom above the crystal, which counts as a tie, and its volume is about 2% smaller.", "The relaxed crystal is itself among the listed phases, one built by analogy with a form of CaCrF₅.", "The lowest calculated mixture of competing phases rests on the fitted energy of Cr, with which that metal's compounds are usually off by 0.1 eV for each of its atoms, and seldom by over 0.3. Alloys and other metal-rich compounds of Cr are left out in r²SCAN+U, and one of them might lower the mixture.", "Occupations of the d shells' natural orbitals, out of 1 for each spin, with U = 1 eV on Cr: Cr, majority 0.98 × 3, 0.56, 0.21 and minority 0.16, 0.12, 0.07, 0.06, 0.05.", "The electrons with a U may settle in several states, and this is the lowest that a search found in this cell.", "Any gap is under 0.05 eV, as the valence and conduction bands touch or nearly do.", "Its bands and formation energy have no values with spin–orbit coupling, since the further runs for that didn't find the crystal's magnetic state again. Those runs have no gap, with the coupling or without it.", "The crystal comes out as a metal with its U, which suits insulators: a U favours moments, and an order of charges or orbitals that would open a gap can be missed."]}, "run_times": {"relaxation_and_ground_state": ["The learned potential PET-OMat, first guess at the structure, which DFT may not use (14 atoms): 10 s on 4 vCPUs (AMD EPYC).", "r²SCAN+U single point, 5 runs (14 atoms): from 2.0 min (144 k-points, light settings) to 13 min (48 k-points, spin-polarised) on 4 vCPUs (Intel Xeon), summing to 32 min.", "r²SCAN+U single point, 17 runs (spin-polarised): from 27 s (14 atoms, 144 k-points, light settings) to 37 min (28 atoms, 72 k-points, light settings) on 16 vCPUs, summing to 3.0 h.", "r²SCAN+U single point, 3 runs (spin-polarised): from 47 min to 2.0 h (both of those: 28 atoms, 240 k-points) on 32 vCPUs (Intel Xeon), summing to 3.6 h.", "r²SCAN+U search for the lowest filling of the orbitals, 3 runs (spin-polarised, light settings): from 3.6 min (14 atoms, 12 k-points) to 11 min (28 atoms, 8 k-points) on 4 vCPUs (Intel Xeon), summing to 22 min.", "r²SCAN+U relaxation, 4 runs (14 atoms, spin-polarised): from 62 s (75 k-points, 4 steps) to 7.8 min (480 k-points, 5 steps) on 16 vCPUs, summing to 16 min.", "r²SCAN+U relaxation (28 atoms, 240 k-points, spin-polarised, 7 steps): 2.4 h on 32 vCPUs (Intel Xeon).", "r²SCAN+U single point, with its SCF unconverged, 3 runs (spin-polarised): from 12 min (28 atoms, 240 k-points) to 28 min (56 atoms, 60 k-points, light settings) on 16 vCPUs (Intel Xeon), summing to 58 min.", "r²SCAN+U relaxation, with its SCF unconverged (28 atoms, 240 k-points, spin-polarised): 16 min on 16 vCPUs (Intel Xeon).", "r²SCAN+U single point with band energies, with its SCF unconverged (28 atoms, 240 k-points, bands at 322 k-points, spin-polarised): 19 min on 16 vCPUs (Intel Xeon).", "r²SCAN+U single point with band energies (28 atoms, 240 k-points, bands at 322 k-points, spin-polarised): 33 min on 32 vCPUs (Intel Xeon).", "r²SCAN+U single point with density of states (28 atoms, 64 k-points, 512-point k-mesh for the density of states, spin-polarised): 40 min on 16 vCPUs (Intel Xeon).", "r²SCAN+U+SOC single point with density of states, with its SCF unconverged (28 atoms, 64 k-points, 512-point k-mesh for the density of states): 73 min on 16 vCPUs (Intel Xeon).", "r²SCAN+U+SOC single point with density of states (28 atoms, 64 k-points, 512-point k-mesh for the density of states): 73 min on 32 vCPUs (Intel Xeon).", "Together these used 360 vCPU-hours."]}}